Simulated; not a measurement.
{"formula": "LiSrAlF6", "space_group": "P-31c", "property": "relaxed structure and ground state", "method": {"name": "MS2", "program": "VASP 6.6.1", "in_general": "The crystal is relaxed with density functional theory in VASP, a plane-wave PAW code, using MS2, a meta-GGA functional, with spin. DFT starts from a learned potential's guess (PET-MAD or PET-OMat) where that lies near the starting structure, and from the starting structure too where the guess goes far. A few collinear magnetic orders are tried wherever a moment survives, and the relaxation keeps the starting symmetry unless such an order lowers it. All this is at 0 K, for perfectly ordered crystals, without zero-point energy, spin–orbit coupling, a Hubbard U or long-range dispersion forces. VASP gives the energies, forces and stresses, and our own optimiser moves the atoms and the cell, with the stress corrected for the finite cutoff. In our tests, runs on one structure settled in states up to 0.17 eV per atom apart, and volumes were up to 8% too small."}, "structure": {"cell": {"a": 5.068, "c": 10.286}, "sites": [["Li", "2c", "1/3", "2/3", 0.25], ["Sr", "2b", 0, 0, 0], ["Al", "2d", "2/3", "1/3", 0.25], ["F", "12i", 0.0291, 0.3864, 0.649]], "relaxed_in": "MS2", "starting_structure": "a calculated one from the Materials Project", "before_relaxation": {"space_group": "P-31c", "cell": {"a": 5.04, "c": 10.247}, "sites": [["Li", "2c", "1/3", "2/3", 0.25], ["Sr", "2b", 0, 0, 0], ["Al", "2d", "2/3", "1/3", 0.25], ["F", "12i", 0.0279, 0.3861, 0.649]]}}, "values": {"volume_Å3_per_atom": 12.71, "density_g_per_cm3": 3.42, "formation_energy_eV_per_atom": -3.575, "band_gap_eV": 7.87, "least_direct_gap_eV": 7.9, "magnetic_order": "none"}, "notes_on_the_results": {"notes": ["Relaxed LiSrAlF₆: space group P-31c, 18 atoms in the primitive cell, 12.71 Å³ per atom, 3.42 g/cm³", "Neighbours: Li has 6 F at 2.01 Å [LiF₆ octahedron, angles 75 to 96°]. Sr has 6 F at 2.43 Å [SrF₆ octahedron, angles 85 to 95°]. Al has 6 F at 1.81 Å [AlF₆ octahedron, angles 85 to 94°]. F has 1 Al at 1.81 Å, 1 Li at 2.01 Å and 1 Sr at 2.43 Å. The shortest Li–Al distance is 2.93 Å, Li–Sr 3.90 Å and Sr–Al 3.90 Å.", "Formation energy: −3.575 eV per atom, from bcc Li (space group Im-3m), fcc Sr (space group Fm-3m), fcc Al (space group Fm-3m) and F₂ molecules.", "Magnetism: no moments survive from a start with parallel spins.", "Band gap (MS2): 7.87 eV, indirect, from a point near k = (0.22, 0.21, 0.32) to Γ. The least direct gap is 7.90 eV, at Γ. Here k is in the reciprocal axes of the conventional cell."]}, "run_times": {"this_calculation": ["VASP, MS2 single point, 2 runs (18 atoms): 5.2 min (108 k-points) and 6.1 min (32 k-points, spin-polarised, light settings) on 4 vCPUs (AMD EPYC).", "The learned potential PET-OMat, finite-difference Hessian to precondition DFT's relaxation (18 atoms): 10 s on 4 vCPUs (AMD EPYC).", "VASP, MS2 relaxation (18 atoms, 32 k-points, 3 steps): 4.5 min on 16 vCPUs (AMD EPYC).", "VASP, MS2 single point with band energies (18 atoms, 48 k-points, bands at 81 k-points): 4.4 min on 16 vCPUs (Intel Xeon).", "Together these used 3.1 vCPU-hours."]}}